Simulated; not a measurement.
{"formula": "DyAs", "space_group": "Fm-3m", "property": "relaxed structure and ground state", "method": {"name": "PBEsol", "program": "VASP 6.6.1", "in_general": "The crystal is relaxed with density functional theory in VASP, a plane-wave PAW code, using PBEsol, a GGA functional, with spin. DFT starts from a learned potential's guess (PET-MAD or PET-OMat) where that lies near the starting structure, and from the starting structure too where the guess goes far. A few collinear magnetic orders are tried wherever a moment survives, and the relaxation keeps the starting symmetry unless such an order lowers it. All this is at 0 K, for perfectly ordered crystals, without zero-point energy, spin–orbit coupling, a Hubbard U or long-range dispersion forces. VASP gives the energies, forces and stresses, and our own optimiser moves the atoms and the cell, with the stress corrected for the finite cutoff.", "caveats": ["Holding 4f in the core can leave false steps in formation energy against La and Lu, which keep it in the valence. We haven't measured them in PBEsol. A frozen 4f shell overstates the lanthanides' contraction. In our r²SCAN tests against measured cells, insulators' volumes were typically 2% too large with Pr or Nd and 1 to 2% too small with Dy to Tm, against 0.5% too large with Y, La or Lu.", "Our PAW files hold the 4f electrons of Dy in the core, as those of a trivalent ion, so its 4f moments and levels are left out unless a method treats that shell by name."]}, "notes": ["Dy is calculated as trivalent, with its 4f electrons held in the core, so their moment and levels are left out.", "Holding 4f in the core can leave false steps in formation energy against La and Lu, which keep it in the valence. We haven't measured them in PBEsol. A frozen 4f shell overstates the lanthanides' contraction. In our r²SCAN tests against measured cells, insulators' volumes were typically 2% too large with Pr or Nd and 1 to 2% too small with Dy to Tm, against 0.5% too large with Y, La or Lu."], "values": {"volume_Å3_per_atom": 23.54, "density_g_per_cm3": 8.37, "formation_energy_eV_per_atom": -1.571, "band_gap_eV": 0.0, "magnetic_order_without_4f_moments": "none"}, "structure": {"cell": {"a": 5.732}, "sites": [["Dy", "4a", 0, 0, 0], ["As", "4b", 0.5, 0.5, 0.5]], "relaxed_in": "PBEsol", "starting_structure": "a measured one from the Crystallography Open Database", "before_relaxation": {"space_group": "Fm-3m", "cell": {"a": 5.78}, "sites": [["Dy", "4a", 0, 0, 0], ["As", "4b", 0.5, 0.5, 0.5]]}}, "measured": ["Measured at an unlisted temperature: a = 5.780 Å (Wyckoff, Crystal Structures, volume 1, 1963; COD 9008623). The relaxed volume is 2.5% smaller."], "notes_on_the_results": {"notes": ["Relaxed DyAs: space group Fm-3m, 2 atoms in the primitive cell, 23.54 Å³ per atom, 8.37 g/cm³", "Neighbours: Dy has 6 As at 2.87 Å [DyAs₆ octahedron]. As has 6 Dy at 2.87 Å.", "Formation energy: −1.571 eV per atom, from hcp Dy (space group P6_3/mmc) and grey As (space group R-3m).", "Magnetism: no moments. No lower state came from starting with parallel spins. Dy's 4f moment is left out, since its 4f electrons are held in the core.", "Band gap (PBEsol): none, so it is a metal. Its electrons could fill whole bands, but these overlap the next by at least 1.20 eV. The density of states at the Fermi level, averaged over about 0.1 eV, is 0.11 per eV per atom."]}, "run_times": {"this_calculation": ["VASP, PBEsol single point, 3 runs (2 atoms, light settings): from 5 s (1,024 k-points) to 9 s (1,024 k-points, spin-polarised) on 16 vCPUs, summing to 21 s.", "The learned potential PET-OMat, finite-difference Hessian to precondition DFT's relaxation, 2 runs (2 atoms): 10 to 11 s each on 4 vCPUs (Intel Xeon).", "VASP, PBEsol relaxation, 2 runs (2 atoms, 3 steps): 20 s (13×13×13 k-mesh) and 21 s (1,024 k-points) on 16 vCPUs.", "VASP, PBEsol single point with band energies (2 atoms, 1,024 k-points, bands at 96 k-points): 9 s on 16 vCPUs (AMD EPYC).", "Together these used 20 vCPU-minutes."]}}